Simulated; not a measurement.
{"formula": "MgZr3Co4", "space_group": "R-3m", "property": "magnetic moments under pressure", "method": {"name": "r²SCAN, from cells of slightly less and more volume with the shape and atoms relaxed, at 0 K", "program": "dft", "known_error": "In our tests of r²SCAN on three strongly magnetic metals, the net moment's fall with pressure was within 12% of the measured one in two of them, but three times too small in YFe₂, and in 29 crystals whose d ln m/d ln V was 1 or more, another meta-GGA found no magnetic order in half, and typically differed by a factor of two in the rest."}, "notes": ["The remaining notes are on the crystal's structure and ground state.", "r²SCAN puts the magnetic metals Cr, Fe and Co too low in energy beside many of their compounds, so one that has been made can seem unstable, most of all where that element is among its competing phases.", "r²SCAN can give a metal moments that are too large, or that the real one lacks, and can choose the wrong order."], "values": {"log_moment_slope_with_log_volume": 1.83, "hydrostatic_bulk_modulus_GPa": 128}, "structure": {"cell": {"a": 4.459, "c": 21.884}, "sites": [["Mg", "3a", 0, 0, 0], ["Zr", "3b", 0, 0, 0.5], ["Zr", "6c", 0, 0, 0.2555], ["Co", "6c", 0, 0, 0.1276], ["Co", "6c", 0, 0, 0.3783]], "relaxed_in": "r²SCAN", "starting_structure": "a guess, made by putting other elements into a known structure and scaling its cell"}, "ground_state": {"method": "r²SCAN", "program": "dft", "energy_above_hull_meV_per_atom": 12, "magnetic_order": "ferromagnetic"}, "notes_on_the_results": {"notes": ["With 2% less and more volume (steps of 0.02 in ln V), and the shape and atoms relaxed, in the same magnetic order, the pressure changes by +2.67 and −2.45 GPa, which is a bulk modulus of 128 GPa. Each 1% of volume changes a by 0.33% and c by 0.34%.", "The integral of the spin density's size, which is 0.92 μB per atom, changes by −3.64% when squeezed and by +3.69% when stretched, so d ln m/d ln V is 1.83. The net moment changes by +0.003 and −0.004 μB per formula unit."]}, "run_times": {"this_property": ["r²SCAN relaxation in a fixed cell, 5 runs (8 atoms, 864 k-points, spin-polarised): from 10 s (1 step) to 48 s (4 steps) on 16 vCPUs, summing to 2.0 min."]}}